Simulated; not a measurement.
{"formula": "Li3NiIn2O6", "space_group": "C2/m", "property": "orbital make-up of the electronic states", "method": {"name": "r²SCAN+U (U = 2.4 eV on Ni), with Löwdin's projections of the states", "program": "our DFT code", "known_error": "In our tests on eleven compounds of Cr to Ni, VASP's U, which acts on other orbitals than our DFT code's, gave the d states 1 to 9 points more of the valence edge, in one made the lowest empty state another band's, and moved the d states' centre up by up to 0.4 eV and the anion's p down by up to 0.6 in the five where those were compared, while another choice of orbitals often changes a share by 10 to 60% of itself."}, "notes": ["Our DFT code projects the states on free atoms' orbitals, made orthogonal by Löwdin's method, and our own script averages over energy, so counts and shares are approximate.", "A shell's centre is the mean energy of the middle 80% of its filled states, over all its element's atoms, and its marks are the means around their 10% and 90% points. Its count includes its share of the bonds, so a formally empty shell has one too.", "What a shell has below the lowest energy that is counted, as in the 2s bands of N, O and F, is left out, so its count can be short.", "Energies are from the valence-band top, and states are counted down to −12 eV, or −17 for In 5s. A shell may have gaps between its marks, so its centre is a mean and needn't be a level. Weight in a distant band can pull a mark far out, and the centre too.", "The U lowers the filled states of the shell that it acts on and raises the empty ones, so these figures depend on its size.", "The shares of the highest filled and the lowest empty state are means over any states that are degenerate with them. Those within 0.3 eV can differ, since a flatter band nearby can outweigh that state.", "The rest of the states lies in shells that aren't named, such as most elements' outer s, or in no orbital, as between the atoms. Most metals' empty p shells aren't projected on, so their neighbours' counts and shares take in part of that weight.", "These states are calculated without spin–orbit coupling, which would split In 5p.", "The remaining notes are on the crystal's structure and ground state.", "In our tests on oxides, the gap in r²SCAN with a U missed measured ones by 0.5 eV on average, and was about as often too wide as too narrow.", "r²SCAN+U can choose the wrong magnetic order, or give one to a crystal that really has none."], "caution": "The crystal's structure or ground state is in some doubt; see the notes after the results.", "values": {"filled_shells": {"Ni 3d": {"electrons_per_atom": 8.1, "centre_eV": -3.47, "lower_mark_eV": -5.5, "upper_mark_eV": -1.5}, "In 5s": {"electrons_per_atom": 0.5, "centre_eV": -5.32, "lower_mark_eV": -6.2, "upper_mark_eV": -3.1}, "In 5p": {"electrons_per_atom": 0.7, "centre_eV": -3.85, "lower_mark_eV": -5.4, "upper_mark_eV": -1.9}, "O 2p": {"electrons_per_atom": 5.1, "centre_eV": -2.74, "lower_mark_eV": -5.2, "upper_mark_eV": -1.1}}, "shares_within_0.3_eV_of_the_valence_band_top_percent": {"O 2p": 74, "Ni 3d": 22, "In 5p": 1, "the rest": 3}, "shares_within_0.3_eV_of_the_conduction_band_bottom_percent": {"O 2p": 56, "Ni 3d": 38, "In 5p": 2, "the rest": 4}, "shares_of_the_highest_filled_state_percent": {"O 2p": 77, "Ni 3d": 21, "In 5p": 1, "the rest": 2}, "shares_of_the_lowest_empty_state_percent": {"O 2p": 52, "Ni 3d": 40, "In 5p": 3, "the rest": 6}}, "structure": {"cell": {"a": 5.284, "b": 9.357, "c": 5.135, "beta": 108.2}, "sites": [["Li", "2a", 0, 0, 0], ["Li", "4g", 0, 0.3542, 0], ["Ni", "2d", 0, 0.5, 0.5], ["In", "4h", 0, 0.1703, 0.5], ["O", "4i", 0.272, 0, 0.7217], ["O", "8j", 0.234, 0.3441, 0.7407]], "relaxed_in": "r²SCAN+U (U = 2.4 eV on Ni)", "starting_structure": "a calculated one from the Alexandria database"}, "ground_state": {"method": "r²SCAN+U", "program": "our DFT code", "energy_above_hull_meV_per_atom": 47, "magnetic_order": "antiferromagnetic"}, "notes_on_the_results": {"notes": ["The remaining notes are on the crystal's structure and ground state.", "Started from a learned potential's guess instead, DFT relaxes the crystal into another form, with space group C2/m and 10.19 Å³ per atom, which is 9 meV per atom lower, and which the energy above the hull doesn't count.", "The electrons with a U may settle in several states, and this is the lowest that a search found in this cell."]}, "run_times": {"this_property": ["Our DFT code, r²SCAN+U single point with density of states (24 atoms, 150 k-points, 704-point k-mesh for the density of states, spin-polarised): 79 s on 16 vCPUs (Intel Xeon)."]}}